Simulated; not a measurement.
{"formula": "HfSnO4", "space_group": "I4_1/a", "property": "band gap", "method": {"name": "HSE06, without phonons or spin–orbit coupling, but for the values that name the coupling", "program": "dft", "known_error": "In our tests on crystals other than halides to which it gave 4 to 6 eV, HSE06 missed 14 measured band gaps by 0.4 eV on average, nearly always too narrow, and 28 edges of absorption by as much, either way."}, "notes": ["The change that spin–orbit coupling makes to the gap is from HSE06 made self-consistent with it."], "structure": {"origin_choice": 2, "cell": {"a": 5.071, "c": 10.563}, "sites": [["Hf", "4a", 0, 0.25, 0.125], ["Sn", "4b", 0, 0.25, 0.625], ["O", "16f", 0.2072, 0.02, 0.2832]], "relaxed_in": "r²SCAN", "starting_structure": "a calculated one from the Open Quantum Materials Database"}, "values": {"band_gap_eV": 4.87, "gap_type": "direct", "valence_top_at": "Γ", "conduction_bottom_at": "Γ", "least_direct_gap_eV": 4.87, "band_gap_with_spin_orbit_eV": 4.86, "least_direct_gap_with_spin_orbit_eV": 4.86}, "ground_state": {"method": "r²SCAN", "program": "dft", "energy_above_hull_meV_per_atom": 88, "band_gap_eV": 3.83, "band_gap_with_spin_orbit_eV": 3.83, "magnetic_order": "none"}, "notes_on_the_results": {"notes": ["The remaining notes are on the crystal's structure and ground state.", "Another structure of this formula, one from Alexandria in space group I4_1md, lies 38 meV per atom below the crystal."]}, "run_times": {"this_property": ["HSE06 single point, 2 runs (12 atoms): 8 s (4×4×4 k-mesh) and 8 s (32 k-points) on 16 vCPUs (AMD EPYC).", "HSE06+SOC single point (12 atoms, 32 k-points): 41 s on 16 vCPUs (AMD EPYC).", "Together these used 15 vCPU-minutes."]}}